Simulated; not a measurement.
{"formula": "Hf2Zr4In3C3", "space_group": "C2/c", "property": "orbital make-up of the electronic states", "method": {"name": "r²SCAN, with Löwdin's projections of the states", "program": "our DFT code", "known_error": "In our tests on 61 crystals, our DFT code and VASP agreed within 0.05 eV on a centre and 1 point on a share nine times in ten, but another choice of orbitals often changes a share by 10 to 60% of itself, and typically moves a centre by 0.1 eV, or by 0.3 for an early metal's d and 0.7 for a metal's p."}, "notes": ["Our DFT code projects the states on free atoms' orbitals, made orthogonal by Löwdin's method, and our own script averages over energy, so counts and shares are approximate.", "A shell's centre is the mean energy of the middle 80% of its filled states, over all its element's atoms, and its marks are the means around their 10% and 90% points. Its count includes its share of the bonds, so a formally empty shell has one too.", "Energies are from the Fermi level, and states are counted down to −17 eV. A shell may have gaps between its marks, so its centre is a mean and needn't be a level. Weight in a distant band can pull a mark far out, and the centre too.", "Densities of states are of both spins, and are converged to about 5%, except beside narrow peaks and in dips. Those at the Fermi level are averaged over about 0.1 eV, so beside a steep edge they take in its tail.", "The rest of the states lies in shells that aren't named, such as most elements' outer s, or in no orbital, as between the atoms. Most metals' empty p shells aren't projected on, so their neighbours' counts and shares take in part of that weight.", "These states are calculated without spin–orbit coupling, which would split Hf 5d and In 5p."], "structure": {"cell": {"a": 10.04, "b": 5.796, "c": 15.322, "beta": 102.61}, "sites": [["Hf", "8f", 0.0572, 0.084, 0.9194], ["Zr", "8f", 0.1111, 0.4181, 0.0832], ["Zr", "8f", 0.2216, 0.416, 0.4168], ["In", "4e", 0, 0.5895, 0.25], ["In", "8f", 0.1634, 0.08, 0.2497], ["C", "4c", 0.25, 0.25, 0], ["C", "8f", 0.0822, 0.2467, 0.5]], "relaxed_in": "r²SCAN", "starting_structure": "a calculated one from the Open Quantum Materials Database"}, "values": {"filled_shells": {"Hf 5d": {"electrons_per_atom": 2.9, "centre_eV": null, "lower_mark_eV": null, "upper_mark_eV": -0.6}, "Zr 4d": {"electrons_per_atom": 2.9, "centre_eV": -2.43, "lower_mark_eV": null, "upper_mark_eV": -0.5}, "In 5s": {"electrons_per_atom": 1.2, "centre_eV": -5.25, "lower_mark_eV": -7.7, "upper_mark_eV": -2.2}, "In 5p": {"electrons_per_atom": 2.2, "centre_eV": -2.3, "lower_mark_eV": null, "upper_mark_eV": -0.7}, "C 2p": {"electrons_per_atom": 3.3, "centre_eV": -3.33, "lower_mark_eV": -4.6, "upper_mark_eV": -2.3}}, "states_at_the_fermi_level_per_eV_per_atom": 0.25, "mean_states_per_eV_per_atom_in_ranges_from_the_fermi_level": {"−1.5 to 0 eV": 0.62, "−0.3 to 0 eV": 0.29, "0 to 0.3 eV": 0.25, "0 to 1.5 eV": 0.35}, "shares_at_the_fermi_level_percent": {"Zr 4d": 54, "Hf 5d": 25, "In 5p": 11, "In 5s": 3, "C 2p": 3, "the rest": 4}, "states_at_the_fermi_level_per_eV_per_atom_of_its_element": {"Hf 5d": 0.37, "Zr 4d": 0.39, "In 5s": 0.03, "In 5p": 0.11, "C 2p": 0.028}}, "ground_state": {"method": "r²SCAN", "program": "our DFT code", "energy_above_hull_meV_per_atom": 0, "magnetic_order": "none"}, "notes_on_the_results": {"notes": ["Part of Hf 5d lies far down, among the s bands, which pull its lower mark down to −7.8 eV, and can pull its centre too, which comes out at −2.60 eV, so neither is given as a value.", "Part of Zr 4d lies far down, among the s bands, which pull its lower mark down to −7.1 eV, so that isn't given as a value.", "Part of In 5p lies far down, among the s bands, which pull its lower mark down to −6.3 eV, so that isn't given as a value.", "Within 1.5 eV of the Fermi level the density of states, per eV and atom and averaged over about 0.1 eV, is highest (0.94) at −1.05 eV. It stays above half of that from −1.73 to −0.53 eV, which reaches beyond those 1.5 eV. Within 1.5 eV of the Fermi level it is lowest (0.24) at +0.05 eV."]}, "run_times": {"this_property": ["Our DFT code, r²SCAN single point with density of states (24 atoms, 147 k-points, 980-point k-mesh for the density of states): 2.4 min on 16 vCPUs (AMD EPYC)."]}}